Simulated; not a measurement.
{"formula": "Ba4Pt3Au", "space_group": "Pmm2", "property": "electric field gradients and quadrupole couplings", "method": {"name": "r²SCAN", "program": "dft", "known_error": "These runs use's own PAW data, which differ from the ground state's."}, "notes": ["The gradients are for atoms at rest. Vzz is the tensor's principal value of largest size. A coupling is the size of eQVzz/h, for the isotope's tabulated quadrupole moment Q (Stone, IAEA, INDC(NDS)-0833, 2021). A site's number counts its element's sites in the structure's order.", "Spin–orbit coupling is left out, which can move the gradients at and beside Pt and Au. In our tests it moved some heavy elements' by next to nothing, and Bi's in Bi₂Se₃ by over half."], "caution": "Some of these results are doubtful; see the notes after them.", "values": {"sites": {"Ba1": {"Vzz_1e21_V_per_m2": 2.7, "asymmetry": 0.47, "isotope": "137Ba", "quadrupole_coupling_size_MHz": 15.4, "highest_NQR_line_MHz": 7.98}, "Ba2": {"Vzz_1e21_V_per_m2": -1.06, "asymmetry": 0.91, "isotope": "137Ba", "quadrupole_coupling_size_MHz": 6.03, "highest_NQR_line_MHz": 3.41}, "Ba3": {"Vzz_1e21_V_per_m2": -4.92, "asymmetry": 0.56, "isotope": "137Ba", "quadrupole_coupling_size_MHz": 28.1, "highest_NQR_line_MHz": 14.7}, "Ba4": {"Vzz_1e21_V_per_m2": -5.7, "asymmetry": 0.83, "isotope": "137Ba", "quadrupole_coupling_size_MHz": 32.5, "highest_NQR_line_MHz": 18.0}, "Pt1": {"Vzz_1e21_V_per_m2": 15.0, "asymmetry": 0.38}, "Pt2": {"Vzz_1e21_V_per_m2": 16.1, "asymmetry": 0.55}, "Pt3": {"Vzz_1e21_V_per_m2": 12.9, "asymmetry": 0.7}, "Au": {"Vzz_1e21_V_per_m2": 19.9, "asymmetry": 0.39, "Vzz_axis": "along a", "isotope": "197Au", "quadrupole_coupling_size_MHz": 263, "highest_NQR_line_MHz": 135}}}, "structure": {"cell": {"a": 4.381, "b": 4.745, "c": 11.753}, "sites": [["Ba", "1a", 0, 0, 0], ["Ba", "1b", 0, 0.5, 0.2876], ["Ba", "1c", 0.5, 0, 0.5054], ["Ba", "1d", 0.5, 0.5, 0.7679], ["Pt", "1a", 0, 0, 0.7206], ["Pt", "1b", 0, 0.5, 0.5609], ["Pt", "1c", 0.5, 0, 0.2138], ["Au", "1d", 0.5, 0.5, 0.0684]], "relaxed_in": "r²SCAN", "starting_structure": "a calculated one from the Alexandria database"}, "ground_state": {"method": "r²SCAN", "program": "dft", "energy_above_hull_meV_per_atom": 22, "magnetic_order": "none"}, "notes_on_the_results": {"notes": ["By Löwdin's projections in the DFT code, Au's d orbitals hold 9.70 electrons, and dxy + dx²−y² − (dxz + dyz)/2 − dz² is 0.00, with z along the axis of Vzz. These counts move charge from anions to cations, so they compare only between sites with like neighbours, and to about 0.03 electron. A positive imbalance makes Vzz more positive, but uneven p orbitals, which aren't counted, often outweigh it.", "The gradient at Pt1, Pt2 and Pt3 is what is left of large parts that cancel.", "The gradient at Au is less sure than the known error says. Those of linear gold(I) were 11 to 38% too small, and those of square-planar gold(III) up to 1.9 mm/s off, most of all where the measured one is near zero.", "At Ba1, Ba2, Ba3, Ba4, Pt1, Pt2 and Pt3, a coarser mesh of k-points may change the gradient by up to a quarter, or by 0.04 × 10²¹ V/m² where it is small.", "We haven't compared a gradient at Pt1, Pt2 and Pt3 with measurement, so the known error doesn't cover it.", "Where the asymmetry is near 1, Vzz's sign and axis say little."]}, "run_times": {"this_property": ["r²SCAN single point with electric field gradients (8 atoms, 1,560 k-points): 3.6 min on 4 vCPUs (Intel Xeon).", "r²SCAN single point with electric field gradients on a coarser k-mesh as a check (8 atoms, 792 k-points): 61 s on 4 vCPUs (Intel Xeon).", "r²SCAN single point (8 atoms, 336 k-points): 54 s on 4 vCPUs (AMD EPYC).", "Together these used 22 vCPU-minutes."]}}